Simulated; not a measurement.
{"formula": "Mn2O(PO4)", "space_group": "P-1", "property": "electric field gradients and quadrupole couplings", "method": {"name": "r²SCAN+U (U = 1.7 eV on Mn)", "program": "dft", "known_error": "In our tests on 74 crystals, none a known magnet or with a U, 83 quadrupole couplings lay typically 10% from the measured ones, but small ones can be far off, and in four salts with nearly degenerate d orbitals Fe's Mössbauer splittings were mostly 1.6 to 3 times too large."}, "notes": ["The gradients are for atoms at rest. Vzz is the tensor's principal value of largest size. A coupling is the size of eQVzz/h, for the isotope's tabulated quadrupole moment Q (Stone, IAEA, INDC(NDS)-0833, 2021). A site's number counts its element's sites in the structure's order.", "The gradients are those of the magnetic state, whose order, uneven filling of the orbitals or slight distortion can give a site a gradient or an asymmetry that the structure's symmetry forbids. Where it makes a site's atoms differ, the largest is given. An NQR line leaves out the hyperfine field of that order, which would split it.", "The remaining notes are on the crystal's structure and ground state.", "In our tests on oxides, the gap in r²SCAN with a U missed measured ones by 0.5 eV on average, and was about as often too wide as too narrow.", "r²SCAN+U can choose the wrong magnetic order, or give one to a crystal that really has none."], "caution": "The crystal's structure or ground state is in some doubt; see the notes after the results.", "structure": {"cell": {"a": 5.008, "b": 6.431, "c": 6.83, "alpha": 110.97, "beta": 100.85, "gamma": 104.27}, "sites": [["Mn", "2i", 0.1342, 0.0493, 0.2469], ["Mn", "2i", 0.3383, 0.7409, 0.8775], ["P", "2i", 0.3259, 0.6134, 0.3138], ["O", "2i", 0.0819, 0.3873, 0.2804], ["O", "2i", 0.2012, 0.729, 0.1748], ["O", "2i", 0.2734, 0.0434, 0.9636], ["O", "2i", 0.4237, 0.4529, 0.7607], ["O", "2i", 0.4366, 0.7825, 0.5595]], "relaxed_in": "r²SCAN+U (U = 1.7 eV on Mn)", "starting_structure": "a calculated one from the Materials Project"}, "values": {"sites": {"Mn1": {"Vzz_1e21_V_per_m2": 7.66, "asymmetry": 0.45, "Vzz_axis": "towards a neighbouring O", "isotope": "55Mn", "quadrupole_coupling_size_MHz": 61.1, "highest_NQR_line_MHz": 17.7}, "Mn2": {"Vzz_1e21_V_per_m2": -1.55, "asymmetry": 0.53, "Vzz_axis": "at 70° to its shortest bond (to O)", "isotope": "55Mn", "quadrupole_coupling_size_MHz": 12.3, "highest_NQR_line_MHz": 3.53}, "P": {"Vzz_1e21_V_per_m2": 1.5, "asymmetry": 0.48}, "O1": {"Vzz_1e21_V_per_m2": 9.28, "asymmetry": 0.79, "isotope": "17O", "quadrupole_coupling_size_MHz": 5.75, "highest_NQR_line_MHz": 1.57}, "O2": {"Vzz_1e21_V_per_m2": 9.16, "asymmetry": 0.5, "isotope": "17O", "quadrupole_coupling_size_MHz": 5.67, "highest_NQR_line_MHz": 1.63}, "O3": {"Vzz_1e21_V_per_m2": -4.75, "asymmetry": 0.51, "isotope": "17O", "quadrupole_coupling_size_MHz": 2.94, "highest_NQR_line_MHz": 0.843}, "O4": {"Vzz_1e21_V_per_m2": 9.93, "asymmetry": 0.47, "isotope": "17O", "quadrupole_coupling_size_MHz": 6.15, "highest_NQR_line_MHz": 1.77}, "O5": {"Vzz_1e21_V_per_m2": 8.86, "asymmetry": 0.43, "isotope": "17O", "quadrupole_coupling_size_MHz": 5.48, "highest_NQR_line_MHz": 1.59}}}, "ground_state": {"method": "r²SCAN+U", "program": "dft", "energy_above_hull_meV_per_atom": 33, "magnetic_order": "antiferromagnetic"}, "notes_on_the_results": {"notes": ["By Löwdin's projections, Mn1's d orbitals hold 5.19 electrons, and dxy + dx²−y² − (dxz + dyz)/2 − dz² is +0.02, with z along the axis of Vzz; Mn2's d orbitals hold 5.00 electrons, and dxy + dx²−y² − (dxz + dyz)/2 − dz² is +0.14, with z along the axis of Vzz. These counts move charge from anions to cations, so they compare only between sites with like neighbours, and to about 0.03 electron. A positive imbalance makes Vzz more positive, but uneven p orbitals, which aren't counted, often outweigh it.", "The remaining notes are on the crystal's structure and ground state.", "Another structure of this formula, one from the Materials Project in space group P-1 too but with its atoms arranged differently, lies 32 meV per atom below the crystal.", "The electrons with a U may settle in several states, and this is the lowest that a search found in this cell."]}, "run_times": {"this_property": ["r²SCAN+U single point with electric field gradients (32 atoms, 120 k-points, spin-polarised): 68 s on 16 vCPUs (Intel Xeon).", "r²SCAN+U single point (32 atoms, 120 k-points, spin-polarised): 68 s on 16 vCPUs (Intel Xeon).", "Together these used 36 vCPU-minutes."]}}